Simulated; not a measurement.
{"formula": "Ca2InSbAs", "space_group": "P2_1/m", "property": "Bader charges", "method": {"name": "r²SCAN+rVV10, with Bader's analysis of the density", "program": "our DFT code", "known_error": "In our tests on over 100 crystals, our DFT code's and VASP's mean charges of an element differed by 0.01 e in the median, and by about 0.3 e at most, in perchlorates, where our DFT code's match a calculation with all the electrons."}, "notes": ["A Bader charge is not an oxidation state: in a salt it's usually smaller, and in an alloy it also counts how the atoms share the space.", "Our own script averages the atoms' charges, and gives any maximum of the density on a bond between two like atoms of a non-metal or metalloid to those atoms.", "Electrons between the atoms, as in an electride, count as an atom's unless the density has a maximum there.", "The values leave out spin–orbit coupling."], "values": {"mean_charges_e": {"Ca": 1.4, "In": 0.01, "Sb": -1.04, "As": -1.78}, "mean_basin_volumes_Å3": {"Ca": 15.1, "In": 25.1, "Sb": 40.0, "As": 40.8}}, "structure": {"cell": {"a": 8.37, "b": 4.331, "c": 8.339, "beta": 115.86}, "sites": [["Ca", "2e", 0.0493, 0.25, 0.3328], ["Ca", "2e", 0.5678, 0.25, 0.7033], ["In", "2e", 0.6255, 0.25, 0.0938], ["Sb", "2e", 0.147, 0.25, 0.9904], ["As", "2e", 0.7201, 0.25, 0.4419]], "relaxed_in": "r²SCAN+rVV10", "starting_structure": "a calculated one from the Alexandria database"}, "ground_state": {"method": "r²SCAN+rVV10", "program": "our DFT code", "energy_above_hull_meV_per_atom": 74, "magnetic_order": "none"}, "run_times": {"this_property": ["Our DFT code, r²SCAN+rVV10 single point with Bader charges (10 atoms, 336 k-points): 19 s on 16 vCPUs (AMD EPYC)."]}}